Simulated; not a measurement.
{"formula": "Hf3TiRh2", "space_group": "P4mm", "property": "Bader charges", "method": {"name": "r²SCAN, with Bader's analysis of the density", "program": "our DFT code", "known_error": "In our tests on over 100 crystals, our DFT code's and VASP's mean charges of an element differed by 0.01 e in the median, and by about 0.3 e at most, in perchlorates, where our DFT code's match a calculation with all the electrons."}, "notes": ["Sites are numbered by element in the order of the structure's list, and are given only where an element's atoms differ by 0.05 e or more.", "A Bader charge is not an oxidation state: in a salt it's usually smaller, and in an alloy it also counts how the atoms share the space.", "Our own script averages the atoms' charges, and gives any maximum of the density on a bond between two like atoms of a non-metal or metalloid to those atoms.", "Electrons between the atoms, as in an electride, count as an atom's unless the density has a maximum there.", "The values leave out spin–orbit coupling."], "structure": {"cell": {"a": 3.195, "c": 10.43}, "sites": [["Hf", "1a", 0, 0, 0], ["Hf", "1a", 0, 0, 0.3207], ["Hf", "1b", 0.5, 0.5, 0.5159], ["Ti", "1b", 0.5, 0.5, 0.8227], ["Rh", "1a", 0, 0, 0.6784], ["Rh", "1b", 0.5, 0.5, 0.1582]], "relaxed_in": "r²SCAN", "starting_structure": "a calculated one from the Open Quantum Materials Database"}, "values": {"mean_charges_e": {"Hf": 0.83, "Ti": 0.99, "Rh": -1.61}, "charges_of_unlike_sites_e": {"Hf1": 0.65, "Hf2": 0.93, "Hf3": 0.93}, "mean_basin_volumes_Å3": {"Hf": 16.6, "Ti": 11.9, "Rh": 21.8}, "electrons_outside_the_atoms_per_formula_unit": 0.27}, "ground_state": {"method": "r²SCAN", "program": "our DFT code", "energy_above_hull_meV_per_atom": 19, "magnetic_order": "none"}, "notes_on_the_results": {"notes": ["The density has maxima away from the nuclei, whose 0.27 electrons per formula unit belong to no atom."]}, "run_times": {"this_property": ["Our DFT code, r²SCAN single point with Bader charges (6 atoms, 864 k-points): 47 s on 4 vCPUs (AMD EPYC)."]}}